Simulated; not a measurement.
{"formula": "Ag2Mo2O7", "space_group": "C2/m", "property": "effective masses", "method": {"name": "r²SCAN without spin–orbit coupling or phonons, as the bare bands' conductivity masses, averaged over each edge's carriers at 300 K", "program": "The DFT code and BoltzTraP2 26.3.1", "known_error": "In our tests against HSE06 with spin–orbit coupling, r²SCAN's mean masses were 8% off for the electrons of 12 semiconductors and 13% off for the holes of nine, which were mostly too light."}, "notes": ["A carrier's mass is the harmonic mean over directions.", "The distance to the next band is the least at one k-point, among the states within 0.1 eV of the edge.", "Coordinates of k are in the reciprocal axes of the conventional cell.", "The remaining notes are on the crystal's structure and ground state.", "r²SCAN puts Cu's and Ag's filled d levels too high, so such a compound's gap is typically 0.8 to 1.5 eV too narrow, and can close."], "caution": "The crystal's structure or ground state is in some doubt; see the notes after the results.", "values": {"electron_mass_mₑ": 2.0, "electron_masses_by_direction_mₑ": {"at 20° from a": 1.2, "at 20° from the normal to the ab plane": 1.9, "along b": 6.0}, "electron_density_of_states_mass_mₑ": 4.1, "effective_density_of_conduction_states_at_300_K_per_cm3": 2.1e+20, "conduction_bottom_at": "near k = (0.53, 0.02, −0.2)", "distance_to_the_next_conduction_band_eV": 0.17, "hole_mass_mₑ": 2.5, "hole_masses_by_direction_mₑ": {"at 21° from the normal to the ab plane": 1.1, "along b": 5.3, "at 11° from [10−1]": 11}, "hole_density_of_states_mass_mₑ": 9.2, "effective_density_of_valence_states_at_300_K_per_cm3": 7e+20, "valence_top_at": "near k = (0.35, 0.53, −0.17)", "distance_to_the_next_valence_band_eV": 0.03}, "structure": {"cell": {"a": 7.443, "b": 8.647, "c": 5.481, "beta": 101.52}, "sites": [["Ag", "4g", 0, 0.2967, 0], ["Mo", "4i", 0.2335, 0, 0.4213], ["O", "2c", 0, 0, 0.5], ["O", "4i", 0.3994, 0, 0.6971], ["O", "8j", 0.2483, 0.1653, 0.2427]], "relaxed_in": "r²SCAN", "starting_structure": "a calculated one from the Alexandria database"}, "ground_state": {"method": "r²SCAN", "program": "dft", "energy_above_hull_meV_per_atom": 22, "magnetic_order": "none"}, "notes_on_the_results": {"notes": ["The remaining notes are on the crystal's structure and ground state.", "The crystal lies 22 meV per atom above another structure of this formula, one from Alexandria in space group P-1."]}, "run_times": {"this_property": ["r²SCAN single point with band energies, 2 runs (11 atoms, 54 k-points): 6 s (bands at 2 k-points) and 11 s (bands at 97 k-points) on 4 vCPUs (AMD EPYC).", "r²SCAN single point with band energies, 4 runs (11 atoms, 54 k-points): from 7 s (bands at 276 k-points) to 12 s (bands at 320 k-points) on 16 vCPUs, summing to 37 s.", "BoltzTraP2, band interpolation and Boltzmann transport (11 atoms, 5 bands, 628 irreducible k-points): 10 s on 4 vCPUs (AMD EPYC).", "Together these used 12 vCPU-minutes."]}}